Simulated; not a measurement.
{"formula": "Hf3VFe4", "space_group": "P4/mmm", "property": "relaxed structure and formation energy", "method": {"name": "r²SCAN", "program": "dft", "known_error": "On magnetic metals in our tests, it missed measured formation enthalpies by 0.08 eV per atom and volumes by 2% on average. Its competing phases and elements may have used any of our builds. Put on one zero, their energies agreed within 0.13 meV per atom in nine of ten, but about one magnetic run in fifty ended in another state."}, "notes": ["A learned potential took the relaxation's first steps, and DFT finished it. No distortion of lower symmetry was looked for, except any that an order of spins or orbitals brings, so the crystal may be unstable against one.", "The values with spin–orbit coupling rest on a further run, with no atom moved and the spins started along c. All the others leave it out.", "The hull is built from a list of measured and predicted phases of these elements, in the same method. Most of those were relaxed by a learned potential and then loosely by DFT, which in a few left the potential's cell as it was.", "In our tests the cohesive energies of 22 transition metals missed by 0.4 eV per atom on average, and a compound carries its elements' errors in proportion.", "The states at the Fermi level are averaged over about 0.1 eV.", "A label such as Hf1 counts that element's sites, in the structure's order.", "The formation energy is relative to hcp Hf, bcc V and ferromagnetic bcc Fe.", "Our list of phases has no other structure of this formula, so none was compared.", "r²SCAN puts the magnetic metals Cr, Fe and Co too low in energy beside many of their compounds, so one that has been made can seem unstable, most of all where that element is among its competing phases. In our tests, the formation energies of CoSb, Co₂P, Zr₂Co, HfCo₂, FeGe, FeSi and Cr₃Si lay about 0.1 to 0.2 eV per atom above measured ones, but those of Pt's alloys with Cr or Fe (CrPt₃, FePt, FePt₃ and Fe₃Pt) lay about as far below.", "r²SCAN can give a metal moments that are too large, or that the real one lacks, and can choose the wrong order."], "values": {"formation_energy_eV_per_atom": -0.081, "energy_above_hull_meV_per_atom": 121, "cohesive_energy_eV_per_atom": 5.38, "band_gap_eV": 0.0, "states_at_fermi_level_per_eV_per_atom": 0.58, "unenhanced_sommerfeld_coefficient_mJ_per_K2_per_mol_of_atoms": 1.36, "density_g_per_cm3": 11.19, "volume_Å3_per_atom": 15.02, "magnetic_order": "ferrimagnetic", "kind_of_order_is_decided_in_this_method": true, "net_moment_μB_per_formula_unit": 2.23, "formation_energy_with_spin_orbit_eV_per_atom": -0.091, "band_gap_with_spin_orbit_eV": 0.0, "states_at_fermi_level_with_spin_orbit_per_eV_per_atom": 0.58, "dimensions_of_bonding": 3, "is_polar": false, "nearest_neighbours_Å": {"V–Fe": 2.59, "Hf–Fe": 2.69}, "neighbours": {"Hf1": "8 Fe at 2.71 Å and 6 Hf (4 at 3.10 and 2 at 3.16 Å)", "Hf2": "8 Fe (4 at 2.69 and 4 at 2.79 Å), 5 Hf (4 at 3.10 and 1 at 3.16 Å) and 1 V at 3.11 Å", "V": "8 Fe at 2.59 Å, 4 V at 3.10 Å and 2 Hf at 3.11 Å", "Fe1": "8 Hf (4 at 2.69 and 4 at 2.71 Å) and 4 Fe at 3.10 Å", "Fe2": "4 V at 2.59 Å, 5 Fe (1 at 2.76 and 4 at 3.10 Å) and 4 Hf at 2.79 Å"}, "lowest_mixture_of_other_formulas": [{"formula": "HfFe2", "space_group": "Fd-3m", "share_of_atoms": 0.656, "formation_energy_eV_per_atom": -0.256, "structure_is_from": "the Materials Project"}, {"formula": "Hf3V4Fe2", "space_group": "P-1", "share_of_atoms": 0.281, "formation_energy_eV_per_atom": -0.122, "structure_is_by_analogy": true}, {"formula": "Hf", "share_of_atoms": 0.062}], "energy_above_that_mixture_meV_per_atom": 121}, "structure": {"cell": {"a": 3.096, "c": 12.54}, "sites": [["Hf", "1a", 0, 0, 0], ["Hf", "2g", 0, 0, 0.2521], ["V", "1b", 0, 0, 0.5], ["Fe", "2h", 0.5, 0.5, 0.1276], ["Fe", "2h", 0.5, 0.5, 0.39]], "relaxed_in": "r²SCAN", "before_relaxation": {"source": "a guess, made by putting other elements into a known structure and scaling its cell", "space_group": "P4/mmm", "cell": {"a": 3.066, "c": 12.371}, "sites": [["Hf", "1a", 0, 0, 0], ["Hf", "2g", 0, 0, 0.2517], ["V", "1b", 0, 0, 0.5], ["Fe", "2h", 0.5, 0.5, 0.127], ["Fe", "2h", 0.5, 0.5, 0.3826]]}}, "run_times": {"relaxation_and_ground_state": ["The learned potential PET-OMat, first guess at the structure, which DFT may not use (8 atoms): 7 s on 4 vCPUs (AMD EPYC).", "r²SCAN single point, 2 runs (8 atoms, spin-polarised): 36 s (72 k-points) and 1.8 min (324 k-points, light settings) on 4 vCPUs (AMD EPYC).", "r²SCAN single point (8 atoms, 400 k-points, spin-polarised, light settings): 83 s on 16 vCPUs (AMD EPYC).", "r²SCAN relaxation, 8 runs (spin-polarised): from 21 s (8 atoms, 256 k-points, 8 steps) to 76 s (16 atoms, 392 k-points, 4 steps) on 16 vCPUs (AMD EPYC), summing to 4.3 min.", "r²SCAN single point, 27 runs: from 13 s (8 atoms, 392 k-points, light settings) to 2.5 min (16 atoms, 196 k-points, spin-polarised, light settings) on 4 vCPUs (AMD EPYC), summing to 27 min.", "r²SCAN single point, 13 runs (16 atoms, spin-polarised): from 19 s (200 k-points, light settings) to 52 s (392 k-points) on 16 vCPUs (AMD EPYC), summing to 7.3 min.", "r²SCAN single point, with its SCF unconverged (8 atoms, 400 k-points, spin-polarised, light settings): 5.6 min on 4 vCPUs (AMD EPYC).", "r²SCAN single point with band energies (8 atoms, 726 k-points, bands at 198 k-points, spin-polarised): 21 s on 16 vCPUs (AMD EPYC).", "r²SCAN single point with density of states (8 atoms, 200 k-points, 1,600-point k-mesh for the density of states, spin-polarised): 17 s on 16 vCPUs (AMD EPYC).", "r²SCAN+SOC single point with density of states (8 atoms, 200 k-points, 1,600-point k-mesh for the density of states): 36 s on 16 vCPUs (AMD EPYC).", "Together these used 6.1 vCPU-hours."]}}